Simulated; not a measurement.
{"formula": "YOF", "space_group": "Pnma", "property": "phonon spectrum", "method": {"name": "harmonic phonons by finite displacements in r²SCAN", "program": "The DFT code for the forces and phonopy 4.13 for the interpolation, with our own scripts for the force constants and sums", "known_error": "In our tests of r²SCAN on insulators without moments, the highest optical frequency at Γ, without any longitudinal shift, was typically 1.3% from the measured one (91 crystals) and the entropy at 298 K 1.2% (62), with nine in ten within about 6 and 4%, but one soft polar mode was 30% too low."}, "notes": ["The force constants are from frozen waves at 10 distinct wavevectors, on a superlattice that is at least 10 Å across.", "The LO–TO splitting is from Born charges and ε∞ found by perturbation theory with r²SCAN.", "The optical frequencies at Γ are without the shift of the longitudinal modes.", "The sums over the modes are given whether or not the crystal survives to each temperature, and leave out anharmonicity and thermal expansion.", "An instability between the calculated wavevectors could be missed, as could a weak one to a uniform strain.", "The Debye temperature is that of a Debye spectrum with the same mean frequency, and can lie far from the usual one, which rests on the sound waves.", "The dispersion's lines are in the reciprocal axes of the conventional cell, and run from Γ up to the wave that doubles the primitive cell. A point with * is interpolated, which is least sure for the lowest branches, and can make a real mode imaginary. At ζ = 0 the longitudinal modes have their shift for that direction.", "Wavevectors q are in the reciprocal axes of the conventional cell.", "The remaining notes are on the crystal's structure and ground state.", "The gap in r²SCAN is typically 20 to 30% too narrow, by our tests."], "structure": {"cell": {"a": 10.961, "b": 3.697, "c": 4.064}, "sites": [["Y", "4c", 0.1014, 0.25, 0.2467], ["O", "4c", 0.0165, 0.25, 0.7449], ["F", "4c", 0.2736, 0.25, 0.5884]], "relaxed_in": "r²SCAN", "starting_structure": "a calculated one from the Alexandria database"}, "values": {"has_imaginary_modes": false, "highest_frequency_cm-1": 635, "optical_frequencies_at_gamma_cm-1": [72, 79, 82, 96, 133, 165, 169, 176, 188, 205, 212, 215, 230, 248, 259, 288, 288, 295, 325, 327, 341, 347, 372, 389, 390, 411, 468, 488, 488, 528, 550, 551, 586], "highest_longitudinal_frequency_at_gamma_cm-1": 635, "frequencies_at_zone_boundary_cm-1": {"q = (1/2, 0, 0)": [46, 46, 48, 48, 90, 90, 102, 102, 151, 151, 183, 183, 209, 209, 244, 244, 263, 263, 291, 291, 293, 293, 344, 344, 388, 388, 397, 397, 462, 462, 488, 488, 551, 551, 587, 587], "q = (0, 1/2, 1/2)": [91, 91, 105, 105, 172, 172, 181, 181, 185, 185, 206, 206, 257, 257, 271, 271, 283, 283, 296, 296, 330, 330, 330, 330, 332, 332, 335, 335, 380, 380, 400, 400, 610, 610, 613, 613], "q = (1/2, 1/2, 1/2)": [99, 99, 99, 99, 181, 181, 181, 181, 190, 190, 190, 190, 266, 266, 266, 266, 291, 291, 291, 291, 326, 326, 326, 326, 334, 334, 334, 334, 392, 392, 392, 392, 612, 612, 612, 612], "q = (0, 0, 1/2)": [115, 115, 124, 124, 132, 132, 135, 135, 172, 172, 215, 215, 252, 252, 254, 254, 255, 255, 277, 277, 300, 300, 347, 347, 414, 414, 419, 419, 427, 427, 434, 434, 583, 583, 598, 598], "q = (1/2, 0, 1/2)": [119, 119, 122, 122, 132, 132, 135, 135, 189, 189, 196, 196, 251, 251, 253, 253, 253, 253, 275, 275, 317, 317, 338, 338, 414, 414, 419, 419, 427, 427, 434, 434, 585, 585, 596, 596], "q = (0, 1/2, 0)": [131, 131, 145, 145, 145, 145, 157, 157, 176, 176, 186, 186, 236, 236, 242, 242, 270, 270, 291, 291, 305, 305, 332, 332, 424, 424, 436, 436, 477, 477, 478, 478, 510, 510, 527, 527], "q = (1/2, 1/2, 0)": [141, 141, 141, 141, 148, 148, 148, 148, 181, 181, 181, 181, 241, 241, 241, 241, 278, 278, 278, 278, 319, 319, 319, 319, 431, 431, 431, 431, 478, 478, 478, 478, 518, 518, 518, 518]}, "dispersion_cm-1": {"(ζ, 0, 0)": {"ζ = 0": [0, 0, 0, 72, 79, 82, 96, 133, 165, 169, 176, 188, 205, 212, 215, 248, 253, 259, 288, 288, 295, 325, 341, 347, 372, 389, 390, 411, 456, 468, 488, 488, 550, 551, 586, 588], "ζ = 1/4*": [23, 25, 50, 64, 67, 89, 95, 139, 144, 161, 178, 187, 206, 211, 232, 248, 250, 268, 284, 289, 294, 313, 342, 347, 380, 389, 389, 407, 458, 466, 488, 488, 550, 551, 586, 587], "ζ = 1/2": [46, 46, 48, 48, 90, 90, 102, 102, 151, 151, 183, 183, 209, 209, 244, 244, 263, 263, 291, 291, 293, 293, 344, 344, 388, 388, 397, 397, 462, 462, 488, 488, 551, 551, 587, 587]}, "(0, ζ, 0)": {"ζ = 0": [0, 0, 0, 72, 79, 82, 96, 133, 165, 169, 176, 188, 212, 215, 230, 233, 248, 259, 288, 288, 295, 325, 327, 347, 372, 389, 390, 411, 468, 488, 488, 528, 550, 551, 580, 586], "ζ = 1/4*": [75, 94, 116, 117, 118, 126, 135, 140, 167, 176, 202, 210, 215, 220, 235, 242, 250, 262, 277, 287, 291, 321, 324, 338, 373, 412, 416, 417, 483, 490, 505, 512, 532, 533, 533, 561], "ζ = 1/2": [131, 131, 145, 145, 145, 145, 157, 157, 176, 176, 186, 186, 236, 236, 242, 242, 270, 270, 291, 291, 305, 305, 332, 332, 424, 424, 436, 436, 477, 477, 478, 478, 510, 510, 527, 527]}, "(0, 0, ζ)": {"ζ = 0": [0, 0, 0, 72, 79, 82, 116, 133, 165, 171, 176, 188, 205, 212, 215, 230, 248, 259, 288, 288, 295, 327, 331, 341, 347, 372, 390, 411, 468, 488, 488, 528, 550, 551, 585, 635], "ζ = 1/4*": [64, 83, 95, 102, 114, 117, 125, 140, 158, 186, 199, 209, 219, 223, 234, 248, 262, 263, 279, 279, 284, 322, 335, 348, 366, 370, 392, 412, 467, 471, 472, 483, 546, 584, 596, 623], "ζ = 1/2": [115, 115, 124, 124, 132, 132, 135, 135, 172, 172, 215, 215, 252, 252, 254, 254, 255, 255, 277, 277, 300, 300, 347, 347, 414, 414, 419, 419, 427, 427, 434, 434, 583, 583, 598, 598]}}, "density_of_states": {"bin_width_cm-1": 40, "percent_of_modes": [0, 2, 8, 10, 11, 7, 13, 9, 10, 5, 8, 4, 3, 2, 5, 3]}, "mean_frequency_cm-1": 299, "mean_frequency_by_element_cm-1": {"Y": 202, "O": 441, "F": 254}, "debye_temperature_of_the_mean_frequency_K": 573, "widest_gap_cm-1": 0, "zero_point_energy_meV_per_atom": 55.6, "vibrational_free_energy_meV_per_atom": {"50 K": 55, "100 K": 54, "200 K": 44, "298 K": 26, "600 K": -68, "1000 K": -250}, "vibrational_entropy_J_per_K_mol_atoms": {"50 K": 1.1, "100 K": 4.9, "200 K": 14.0, "298 K": 21.6, "600 K": 37.2, "1000 K": 49.6}, "isochoric_heat_capacity_J_per_K_mol_atoms": {"50 K": 2.8, "100 K": 8.9, "200 K": 17.1, "298 K": 20.6, "600 K": 23.7, "1000 K": 24.5}, "isochoric_specific_heat_at_298_K_J_per_g_K": 0.499, "mean_on_site_force_constant_N_per_m": {"Y": 257, "O": 197, "F": 83}, "rms_displacement_along_one_axis_at_298_K_Å": {"Y": 0.064, "O": 0.074, "F": 0.108}, "rms_displacement_along_one_axis_at_0_K_Å": {"Y": 0.034, "O": 0.053, "F": 0.065}, "rms_displacement_by_axis_at_298_K_Å": {"Y": {"a": 0.064, "b": 0.063, "c": 0.064}, "O": {"a": 0.081, "b": 0.071, "c": 0.067}, "F": {"a": 0.092, "b": 0.099, "c": 0.13}}}, "ground_state": {"method": "r²SCAN", "program": "dft", "energy_above_hull_meV_per_atom": 19, "magnetic_order": "none"}, "notes_on_the_results": {"notes": ["The zone's boundary is listed only where a wave doubles the cell. The softest mode there has 75% of its kinetic energy on Y, 14% on O and 12% on F, and moves the atoms mostly along b.", "The spectrum has no gap wider than 6 cm⁻¹.", "The remaining notes are on the crystal's structure and ground state.", "The crystal lies 19 meV per atom above another structure of this formula, a measured one (COD 2106385) in space group R-3m."]}, "run_times": {"this_property": ["r²SCAN single point, 13 runs (12 atoms, 128 k-points): 10 to 22 s each on 4 vCPUs (AMD EPYC), summing to 4.0 min.", "r²SCAN single point, 56 runs: from 10 s (24 atoms, 64 k-points) to 36 s (48 atoms, 32 k-points) on 16 vCPUs (AMD EPYC), summing to 17 min.", "r²SCAN DFPT permittivity and Born charges with their ground state (12 atoms, 60 k-points, further k-points of its own for the field's response): 8 s on 16 vCPUs (AMD EPYC).", "phonopy, phonon spectrum and thermal properties from given force constants (12 atoms): 5 s on 4 vCPUs (Intel Xeon).", "phonopy, phonon density of states from given force constants (12 atoms): 2 s on 4 vCPUs (Intel Xeon).", "phonopy, phonon dispersion from given force constants (12 atoms): 1 s on 4 vCPUs (Intel Xeon).", "Together these used 4.9 vCPU-hours."]}}